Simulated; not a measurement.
{"about": "The threshold displacement energy is the least kinetic energy that one atom of a crystal has to be given for a defect to be left behind. It decides which ions and electrons damage the crystal in plasma etching, ion implantation and electron microscopy, and it depends strongly on the direction of the kick.", "case": "O, bonded to 2 Si, in SiO2 (α-quartz structure), kicked in one direction (about 3° off the line of one of its bonds, towards that neighbour, 3° from pointing at a bonded neighbour)", "series": ["Displacing O, bonded to 2 Si, in SiO2 (α-quartz structure), as the kick's direction (indexed in hexagonal axes) changes", "Displacing an atom X, bonded to 2 A, in crystals AX2 of the α-quartz structure, with the kick's direction fixed (about 3° off the line of one of its bonds, towards that neighbour, 3° from pointing at a bonded neighbour), as the crystal changes"], "method": "Born–Oppenheimer molecular dynamics in r²SCAN, in VASP (plane waves to 400 eV, the PAW files Si_GW, O_GW_new, the Γ point alone, no spin, and Gaussian smearing of 0.1 eV), in a cell of 180 atoms at the lattice constants of r²SCAN. One atom of the relaxed crystal is given the kick, and our own velocity Verlet integrator moves the atoms on VASP's forces. Friction on the half of the atoms that lie farthest from the kick stands in for the rest of the crystal. A trajectory ends once every atom is back on a site of its own element, though not necessarily its first one, or once the damage has stopped changing. What is left is then relaxed, and counts as damage if an atom is still out of place and the cell lies over 0.5 eV above the perfect one. The kick is raised in strides of 20%, or more while no atom gets far, and the first stride that leaves damage is halved. Where an atom first went over 1.8 bonds and came back, at under two thirds of the threshold, the kicks 9.5% on either side are tried too.", "limits": "The nuclei are classical and start at rest, with no thermal or zero-point motion, which would blur the threshold. The electrons stay in their lowest state without spin, so excited states and doping play no part. The cell as a whole is neutral, though a vacancy and an interstitial in it can take opposite charges. Damage counts as lasting if it's still there at the end, however small the barrier to its healing, so much of it may not survive at room temperature. A stronger kick doesn't always leave more damage, and a narrow window of damage can be missed between the kicks that were tried, or below them.", "tests_of_the_method": "The cell's size, the friction and the rules for ending a trajectory were tested without DFT, on 180 thresholds in eight classical models of Si, diamond, SiC, GaN, CdTe, quartz and MgO, against longer runs in cells of about 4,000 atoms with no friction, and with the damage relaxed in both. Of the thresholds for any damage, 60% were the same and 86% within 20%, but 8% differed by over a factor of 1.5, and those for a vacancy and an interstitial did about as well. In the same models a search in steps of 9.5% found a lower window of damage in a tenth of the cases, a median 30% lower. The PAW files' errors at short range are from two free atoms' energy in r²SCAN, in VASP at 400 eV, less that with all electrons, in PySCF. Of 24 relaxed vacancy–interstitial pairs that were drawn at random (in Al2O3, AlN, GaAs, Ge, MgO, Si3N4, SiC, SiGe, SiO2), and run for 0.5 ps at about 250 K, 24 lasted. ", "lab_check": "In oxides this method missed its check against measurements. It sets r²SCAN's least threshold for a vacancy and an interstitial, over 10 to 16 directions, against one study's least threshold for each atom, as measured by irradiation with electrons: Al in Al2O3, 16.4 against 18 eV (−9%, Radiation Effects 74, 181 (1983)); O in Al2O3, 21.6 against 76 eV (−72%, Radiation Effects 74, 181 (1983)); O in MgO, 19.7 against 49 eV (−60%, J. Chem. Phys. 90, 807 (1989)). Other measurements for O in Al2O3 run from 40 to 90 eV. The median error is 60%, against a pass mark of 25%. Of the 3 pairs whose measured values differ by a factor of 1.5 or more, 3 are in the right order, against a mark of 80%, and the error in their log ratios is 81% of those ratios' size, against a mark of 50%. That is 3 of the 6 atoms that were planned, and the rest were left out for their cost and their little use in chips. Our damage may be among any element and has to last only a picosecond or less, whereas a measurement is put down to one element, and sees only defects that last far longer. The cause of the miss isn't known. These lowest pairs were each run for 0.5 ps at about 280 K and at 890 K. That of O in Al2O3 healed in one of its two runs, but the next lowest, at 23.7 eV, lasted, as did the other two.", "crystal_in_r²SCAN": {"name": "SiO2 (α-quartz structure)", "axes_in_which_directions_are_indexed_Å": {"a": [4.908, 0.0, 0.0], "b": [-2.454, 4.25, 0.0], "c": [0.0, 0.0, 5.402]}, "volume_per_atom_Å³": 12.52, "masses_Da": {"Si": 28.08, "O": 16.0}, "shortest_distance_between_the_supercell's_images_Å": 14.1, "the_struck_atom's_bonds_Å": {"Si": [1.62, 1.62]}, "the_struck_atom's_Bader_charge": -1.61, "mean_Bader_charges": {"Si": 3.23, "O": -1.62}}, "direction": {"name": "about 3° off the line of one of its bonds, towards that neighbour, 3° from pointing at a bonded neighbour", "unit_vector": [0.564, 0.756, 0.331], "atoms_near_its_line": [{"element": "Si", "ahead_Å": 1.61, "aside_Å": 0.11}, {"element": "O", "ahead_Å": 2.16, "aside_Å": 1.49}, {"element": "O", "ahead_Å": 2.2, "aside_Å": 1.44}]}, "threshold_displacement_energy_in_r²SCAN": {"for_any_lasting_damage": {"eV": 49.1, "between_eV": [46.9, 51.4]}, "for_a_vacancy_and_an_interstitial": {"eV": 49.1, "between_eV": [46.9, 51.4]}, "about": "Each is the middle of the two kicks that it lies between. The second needs an empty site: one that is left over when as many sites as possible are each given an atom of their own, within 0.8 of their shortest bond, or 0.65 for an atom of another element that has a nearer site. In this open network, an atom with up to four neighbours also fills its first site while it keeps half of them, and has no bond to its own element. And a left-over site with up to four neighbours counts as empty only if the changes in all the atoms' coordination numbers, taken without sign and with 2 more for each bond between anions, add up to more than its own number of neighbours. Otherwise the network is taken to have only switched bonds. The second is usually sought up to three times the first, or 153 eV. The first also counts switched bonds and swapped atoms, if they cost over 0.5 eV. Either counts damage among any of the crystal's elements, and not only the struck one."}, "kicks_tried_in_r²SCAN": [{"kick_eV": 11.9, "outcome": "no damage: the crystal healed", "farthest_move_of_the_struck_atom_Å": 0.5, "most_kinetic_energy_of_another_atom_eV": 7.1, "fs": 137, "steps": 56, "drift_in_energy_as_percent_of_the_kick": 6.6}, {"kick_eV": 14.3, "outcome": "no damage: the crystal healed", "farthest_move_of_the_struck_atom_Å": 0.65, "most_kinetic_energy_of_another_atom_eV": 8.9, "fs": 159, "steps": 66, "drift_in_energy_as_percent_of_the_kick": 4.3}, {"kick_eV": 17.2, "outcome": "no damage: the crystal healed", "farthest_move_of_the_struck_atom_Å": 0.83, "most_kinetic_energy_of_another_atom_eV": 10.9, "fs": 163, "steps": 70, "drift_in_energy_as_percent_of_the_kick": 4.2}, {"kick_eV": 20.6, "outcome": "no damage: the crystal healed", "farthest_move_of_the_struck_atom_Å": 0.99, "most_kinetic_energy_of_another_atom_eV": 13.5, "fs": 145, "steps": 71, "drift_in_energy_as_percent_of_the_kick": 1.2}, {"kick_eV": 24.8, "outcome": "no damage: the crystal healed", "farthest_move_of_the_struck_atom_Å": 1.16, "most_kinetic_energy_of_another_atom_eV": 16.6, "fs": 148, "steps": 76, "drift_in_energy_as_percent_of_the_kick": 1.1}, {"kick_eV": 29.7, "outcome": "no damage: the crystal healed", "farthest_move_of_the_struck_atom_Å": 1.32, "most_kinetic_energy_of_another_atom_eV": 20.5, "fs": 149, "steps": 80, "drift_in_energy_as_percent_of_the_kick": -0.1}, {"kick_eV": 35.7, "outcome": "no damage: the crystal healed", "farthest_move_of_the_struck_atom_Å": 1.52, "most_kinetic_energy_of_another_atom_eV": 25.2, "fs": 152, "steps": 86, "drift_in_energy_as_percent_of_the_kick": 0.4}, {"kick_eV": 42.8, "outcome": "no damage: the crystal healed", "farthest_move_of_the_struck_atom_Å": 1.87, "most_kinetic_energy_of_another_atom_eV": 31.0, "fs": 208, "steps": 121, "drift_in_energy_as_percent_of_the_kick": 1.1}, {"kick_eV": 46.9, "outcome": "no damage: the crystal healed", "farthest_move_of_the_struck_atom_Å": 2.55, "most_kinetic_energy_of_another_atom_eV": 34.2, "fs": 454, "steps": 192, "drift_in_energy_as_percent_of_the_kick": 1.9}, {"kick_eV": 51.4, "outcome": "damage (empty sites: 1 O and 1 Si; atoms between sites or sharing one: 6 O and 3 Si; atoms that are shifted, but keep their neighbours: 5 O and 1 Si)", "farthest_move_of_the_struck_atom_Å": 4.08, "most_kinetic_energy_of_another_atom_eV": 37.9, "stored_energy_eV": 18.82, "fs": 755, "steps": 254, "drift_in_energy_as_percent_of_the_kick": -0.1}], "course_of_the_weakest_damaging_kick_in_r²SCAN": {"kick_eV": 51.4, "columns": ["fs", "the struck atom's distance from its site, Å", "its kinetic energy, eV", "the cell's potential energy, eV"], "rows": [[2.72, 0.63, 25.24, 24.12], [3.69, 0.75, 5.83, 34.86], [5.55, 0.76, 3.71, 11.79], [8.31, 0.57, 7.67, 6.71], [12.57, 0.4, 9.21, 9.6], [18.77, 0.69, 4.13, 19.45], [27.94, 1.21, 3.84, 28.96], [41.18, 1.83, 1.49, 35.58], [63.21, 2.55, 0.84, 38.18], [93.91, 3.35, 0.09, 37.95], [141.69, 3.58, 0.17, 34.93], [209.75, 3.96, 0.05, 31.84], [313.14, 3.8, 0.04, 28.93], [470.82, 3.72, 0.02, 24.78], [702.04, 3.84, 0.01, 21.0]], "highest_potential_energy": {"eV": 38.45, "as_percent_of_the_kick": 75, "fs": 58.2, "the_struck_atom's_distance_from_its_site_Å": 2.41}, "most_kinetic_energy_of_another_atom": {"element": "Si", "eV": 37.95, "fs": 6.9}, "closest_approaches_Å": {"O–O": 1.38, "O–Si": 0.95, "Si–Si": 1.86}, "error_of_the_PAW_files_for_two_free_atoms_that_close_as_percent_of_the_kick": {"O–O": 0.1, "O–Si": -6.1}}, "what_it_leaves_in_r²SCAN": {"kick_eV": 51.4, "the_struck_atom_ends": "sharing a site of O with an atom of O, 3.9 Å from its start", "empty_sites": [{"element": "O", "from_the_struck_atom's_site_Å": 0.0}, {"element": "Si", "from_the_struck_atom's_site_Å": 1.62}], "atoms_out_of_place": 15, "the_six_that_moved_most": [{"atom": "another Si (number 9)", "moved_Å": 4.23, "nearest_site": "O", "from_that_site_Å": 1.45, "from_the_nearest_empty_site_or_its_periodic_image_Å": 4.23, "neighbours_Å": [["O", 1.58], ["O", 1.65], ["O", 1.73], ["Si", 2.27], ["Si", 2.73]]}, {"atom": "the struck O (number 3)", "moved_Å": 3.88, "nearest_site": "O", "from_that_site_Å": 0.58, "from_the_nearest_empty_site_or_its_periodic_image_Å": 3.88, "shares_that_site_with_number": 141, "neighbours_Å": [["O", 1.46], ["Si", 1.65]]}, {"atom": "another Si (number 19)", "moved_Å": 1.92, "nearest_site": "O", "from_that_site_Å": 1.69, "from_the_nearest_empty_site_or_its_periodic_image_Å": 2.94, "neighbours_Å": [["O", 1.6], ["O", 1.6], ["O", 1.63], ["O", 1.7], ["Si", 2.73], ["Si", 2.76]]}, {"atom": "another O (number 86)", "moved_Å": 1.79, "nearest_site": "O", "from_that_site_Å": 1.37, "from_the_nearest_empty_site_or_its_periodic_image_Å": 4.77, "neighbours_Å": [["Si", 1.58], ["Si", 1.62]]}, {"atom": "another O (number 15)", "moved_Å": 1.66, "nearest_site": "O", "from_that_site_Å": 1.44, "from_the_nearest_empty_site_or_its_periodic_image_Å": 2.35, "neighbours_Å": [["Si", 1.55]]}, {"atom": "another O (number 84)", "moved_Å": 1.24, "nearest_site": "O", "from_that_site_Å": 1.24, "from_the_nearest_empty_site_or_its_periodic_image_Å": 4.47, "neighbours_Å": [["Si", 1.59], ["Si", 1.68]], "note": "It keeps the neighbours that it started with."}], "atoms_that_took_a_like_atom's_site": 0, "stored_energy_eV": 18.82, "stored_as_percent_of_the_kick": 37}, "energies_by_method": {"about": "Single points in VASP, without spin, on the r²SCAN structures from the kick of 51.4 eV, each less the perfect cell's energy in the same method. They show how far the methods agree on the energies behind the threshold, and aren't thresholds themselves.", "potential_energy_of_its_highest_frame": {"r²SCAN": {"eV": 38.45}, "PBEsol": {"eV": 35.16, "percent_over_r²SCAN": -8.6}, "RPBE": {"eV": 35.22, "percent_over_r²SCAN": -8.4}, "HSE06": {"eV": 39.81, "percent_over_r²SCAN": 3.5}, "with_other_settings": {"r²SCAN on four k-points": {"eV": 38.46, "percent_over_r²SCAN": 0.0}}, "the_methods_agree_on_its_sign": true}, "energy_stored_in_the_relaxed_damage": {"r²SCAN": {"eV": 18.82}, "PBEsol": {"eV": 17.74, "percent_over_r²SCAN": -5.7}, "RPBE": {"eV": 18.74, "percent_over_r²SCAN": -0.4}, "HSE06": {"eV": 19.19, "percent_over_r²SCAN": 2.0}, "with_other_settings": {"r²SCAN on four k-points": {"eV": 18.81, "percent_over_r²SCAN": 0.0}}, "the_methods_agree_on_its_sign": true}, "spin": "In r²SCAN, a start from parallel moments on the atoms around the damage finds no lower state with spin."}, "projectiles_from_r²SCAN's_threshold_for_any_damage": {"about": "The least energy with which each could hand a free atom of this element 49.1 eV, in one head-on collision. These aren't a real ion's thresholds: it loses energy on its way in and pushes on several atoms at once, but in a compound can hand on more by way of another element's atom.", "ions_eV": {"H": 220.0, "He": 76.7, "B": 51.0, "F": 49.5, "Ar": 60.1, "As": 84.7, "Xe": 127.0}, "electron_keV": 281.0}, "doubts": ["Some of these results are doubtful; see the notes after them."], "structures": {"about": "Lengths are in Å, positions are Cartesian, and atoms are counted from 0.", "primitive_cell": {"symbols": ["Si", "Si", "Si", "O", "O", "O", "O", "O", "O"], "cell": [[4.9076, 0.0, 0.0], [-2.4538, 4.2501, 0.0], [0.0, 0.0, 5.4025]], "positions": [[2.2936, 0.0, 3.6016], [3.7608, 1.9863, 1.8008], [1.307, 2.2638, 0.0], [-1.0976, 3.095, 2.9776], [0.3223, 1.752, 1.1768], [0.7753, 3.6532, 4.7784], [3.2291, 0.5969, 2.4248], [1.3562, 1.1551, 4.2256], [2.7761, 2.4981, 0.624]]}, "struck_atom_of_the_primitive_cell": 3, "supercell_in_primitive_vectors": [[-1, -3, 1], [3, 1, -1], [0, 2, 2]], "struck_atom_of_the_supercell": {"number": 3, "starts_at": [3.805, -5.407, 8.384]}, "supercell_after_the_kick_of_51.4_eV": {"symbols": ["Si", "Si", "Si", "O", "O", "O", "O", "O", "O", "Si", "Si", "Si", "O", "O", "O", "O", "O", "O", "Si", "Si", "Si", "O", "O", "O", "O", "O", "O", "Si", "Si", "Si", "O", "O", "O", "O", "O", "O", "Si", "Si", "Si", "O", "O", "O", "O", "O", "O", "Si", "Si", "Si", "O", "O", "O", "O", "O", "O", "Si", "Si", "Si", "O", "O", "O", "O", "O", "O", "Si", "Si", "Si", "O", "O", "O", "O", "O", "O", "Si", "Si", "Si", "O", "O", "O", "O", "O", "O", "Si", "Si", "Si", "O", "O", "O", "O", "O", "O", "Si", "Si", "Si", "O", "O", "O", "O", "O", "O", "Si", "Si", "Si", "O", "O", "O", "O", "O", "O", "Si", "Si", "Si", "O", "O", "O", "O", "O", "O", "Si", "Si", "Si", "O", "O", "O", "O", "O", "O", "Si", "Si", "Si", "O", "O", "O", "O", "O", "O", "Si", "Si", "Si", "O", "O", "O", "O", "O", "O", "Si", "Si", "Si", "O", "O", "O", "O", "O", "O", "Si", "Si", "Si", "O", "O", "O", "O", "O", "O", "Si", "Si", "Si", "O", "O", "O", "O", "O", "O", "Si", "Si", "Si", "O", "O", "O", "O", "O", "O"], "cell": [[2.4538, -12.7503, 5.4025], [12.269, 4.2501, -5.4025], [-4.9076, 8.5002, 10.8049]], "positions": [[7.41, -8.57, 9.08], [8.69, -6.47, 7.18], [6.29, -6.25, 5.26], [0.27, -3.93, 7.77], [5.27, -7.02, 6.29], [5.77, -5.1, 10.59], [8.08, -7.81, 7.83], [6.3, -7.62, 9.8], [7.67, -5.97, 6.02], [6.59, -1.23, 11.33], [6.22, -1.86, 7.45], [3.73, -2.07, 5.42], [1.79, -0.51, 7.66], [2.4, -2.63, 6.14], [3.44, -0.99, 9.8], [6.33, -2.52, 8.84], [3.43, -3.76, 9.64], [4.97, -2.14, 6.41], [4.67, -4.36, 14.42], [6.07, -3.89, 11.6], [3.62, -2.48, 10.45], [1.29, -1.06, 13.6], [2.85, -2.36, 11.91], [3.15, -0.61, 15.44], [5.55, -4.12, 13.1], [3.77, -3.08, 14.82], [5.34, -2.42, 11.18], [2.42, 0.01, 3.7], [3.88, 1.93, 1.86], [1.42, 2.35, 0.1], [-1.12, 3.31, 2.96], [0.25, 1.92, 1.08], [0.77, 3.67, 4.85], [3.29, 0.54, 2.42], [1.53, 1.22, 4.3], [2.78, 2.64, 0.87], [2.6, 0.06, 8.93], [3.84, 2.36, 7.37], [1.31, 2.29, 5.5], [-1.32, 3.02, 8.31], [0.26, 1.73, 6.58], [0.66, 3.41, 10.07], [3.67, 1.07, 8.29], [1.52, 0.88, 9.83], [2.68, 2.58, 6.27], [2.32, 0.02, 14.2], [3.77, 2.01, 12.53], [1.34, 2.15, 10.8], [-1.06, 3.19, 13.73], [0.4, 1.69, 12.04], [0.76, 3.65, 15.6], [3.3, 0.54, 13.02], [1.48, 1.27, 14.79], [2.77, 2.6, 11.4], [-0.32, 4.11, 9.0], [1.27, 6.09, 7.35], [-1.01, 6.63, 5.43], [-3.48, 7.47, 8.29], [-2.05, 6.01, 6.51], [-1.61, 7.9, 10.09], [0.59, 4.71, 7.81], [-1.17, 5.28, 9.72], [0.41, 6.8, 6.18], [-0.07, 4.3, 14.37], [1.31, 6.27, 12.62], [-1.21, 6.5, 10.79], [-3.49, 7.39, 13.91], [-2.34, 6.13, 11.88], [-1.51, 7.93, 15.66], [0.93, 4.82, 13.22], [-0.97, 5.51, 14.91], [0.22, 6.71, 11.51], [9.57, -4.33, 3.65], [11.01, -2.33, 1.93], [8.7, -1.72, 0.07], [6.25, -1.13, 3.02], [7.66, -2.39, 1.11], [8.39, -0.65, 4.53], [10.4, -3.75, 2.39], [8.63, -3.24, 4.36], [10.11, -1.53, 0.85], [9.83, -4.21, 8.99], [11.22, -2.23, 7.18], [8.66, -1.98, 5.4], [6.05, -0.2, 7.63], [7.54, -2.16, 6.51], [6.45, 0.0, 10.33], [10.83, -3.65, 7.86], [9.05, -2.95, 9.6], [10.14, -1.84, 6.04], [7.25, 0.0, 3.6], [8.55, 2.03, 1.69], [6.16, 2.25, -0.18], [4.13, 2.91, 3.11], [5.2, 1.67, 0.99], [6.13, 3.69, 4.67], [7.97, 0.66, 2.31], [6.42, 1.09, 4.47], [7.6, 2.56, 0.49], [6.73, 0.58, 8.84], [8.83, 1.95, 7.51], [6.4, 2.33, 5.51], [3.79, 3.58, 8.42], [5.2, 2.22, 6.56], [5.47, 4.08, 10.57], [8.31, 0.69, 8.39], [6.22, 2.09, 9.23], [7.8, 2.42, 6.35], [7.07, 0.04, 14.06], [8.62, 2.21, 12.59], [6.15, 2.63, 10.78], [3.76, 2.98, 13.84], [5.23, 1.85, 11.86], [5.7, 3.58, 15.55], [8.23, 0.82, 13.25], [6.08, 1.09, 14.82], [7.64, 2.73, 11.42], [4.82, 4.56, 9.16], [6.43, 6.11, 7.3], [3.78, 6.16, 5.62], [1.32, 7.08, 8.65], [2.73, 5.69, 6.76], [3.18, 8.17, 10.31], [6.07, 4.79, 8.16], [3.99, 5.89, 9.54], [5.28, 6.29, 6.19], [14.67, -4.18, 3.63], [16.03, -3.21, 1.01], [13.46, -2.03, 0.14], [11.11, -1.5, 3.31], [12.49, -2.58, 1.29], [13.03, -0.51, 4.9], [15.74, -3.88, 2.42], [13.91, -2.87, 4.15], [15.01, -2.03, 0.66], [11.9, -0.18, 3.8], [13.52, 2.43, 1.52], [10.95, 2.27, -0.14], [8.61, 3.1, 2.9], [10.02, 1.78, 1.08], [10.45, 3.48, 4.8], [13.0, 1.62, 2.84], [10.9, 0.92, 4.4], [12.35, 2.79, 0.46], [12.2, 0.09, 8.94], [13.63, 2.03, 7.06], [11.06, 2.14, 5.45], [9.05, 3.07, 8.67], [10.26, 1.71, 6.8], [10.77, 4.03, 10.51], [13.15, 0.67, 7.79], [11.38, 1.35, 9.66], [12.6, 2.41, 5.86], [9.62, 4.16, 3.58], [11.04, 6.12, 1.76], [8.6, 6.37, -0.13], [6.42, 7.42, 2.9], [7.63, 5.88, 1.07], [8.19, 7.86, 4.81], [10.62, 4.71, 2.43], [8.76, 5.38, 4.18], [10.09, 6.47, 0.49], [9.73, 4.41, 9.13], [11.21, 6.28, 7.21], [8.76, 6.46, 5.38], [6.45, 7.33, 8.35], [7.86, 5.91, 6.6], [8.1, 7.88, 10.38], [10.69, 4.95, 7.98], [8.62, 5.41, 9.7], [10.25, 6.68, 5.97], [7.3, 8.47, 9.1], [8.61, 10.5, 7.38], [6.03, 10.3, 5.63], [3.88, 11.91, 7.51], [5.23, 9.05, 6.34], [5.32, 11.95, 9.83], [8.4, 9.07, 8.09], [6.26, 9.57, 9.61], [7.29, 10.84, 6.5]]}}, "notes_on_the_results": {"doubts": ["At 46.9 eV a O–Si distance fell to 0.97 Å, where these PAW files put two free atoms' energy 2.6 eV (5% of the kick) under that with all electrons.", "At 51.4 eV a O–Si distance fell to 0.95 Å, where these PAW files put two free atoms' energy 3.1 eV (6% of the kick) under that with all electrons."]}, "run_times": ["r²SCAN relaxation of the crystal's own cell in VASP (9 atoms): 445 s on 16 vCPUs (AMD EPYC).", "r²SCAN relaxation in VASP (180 atoms): 1,150 s on 32 vCPUs (AMD EPYC).", "a leg of a r²SCAN trajectory in VASP, 49 runs (180 atoms): 581 to 17,855 s each on 32 vCPUs (AMD EPYC, Intel Xeon).", "r²SCAN relaxation after a trajectory, in VASP (180 atoms): 1,024 s on 32 vCPUs (AMD EPYC).", "single points in VASP (r²SCAN, PBEsol, RPBE), 3 runs (180 atoms): 234 to 810 s each on 32 vCPUs (AMD EPYC, Intel Xeon).", "single point in VASP (r²SCAN), 4 runs (180 atoms): 227 to 1,943 s each on 32 vCPUs (AMD EPYC, Intel Xeon).", "single points in VASP (r²SCAN, HSE06), 3 runs (180 atoms): 1,303 to 1,849 s each on 32 vCPUs (AMD EPYC).", "r²SCAN single point in VASP, with Bader's charges by critic2 (180 atoms): 228 s on 32 vCPUs (Intel Xeon)."]}